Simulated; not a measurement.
{"fragment": "W(CH3)", "formula": "WCH3", "covered_by": "Si*, 18 in the cell, or 14.5 a nm²", "face": "tetragonal WSi₂(112)", "about": "Part of a network of reactions for the thermal atomic layer deposition of WSi2 on itself. The slab was cut from the crystal at rev-vdW-DF2's lattice (a = 3.226, c = 7.858 Å), and is 8.4 Å thick, with its lowest 57% of atoms held and Si outermost. In rev-vdW-DF2 it had the lowest surface energy of 19 endings of 9 low-index faces that aren't polar, each in its smallest cell, at chemical potentials midway between those of the film's equilibria with its two neighbouring solids. In rev-vdW-DF2's tests of this slab with Cl, CO and an adatom, a finer k-mesh than the energies' moved an energy of adsorption by up to 0.005 eV (0.3%), a wider cell (where the site was the same) by 0.04 eV (2.4%), and more held layers by 0.09 eV (5.5%), where the percentages are of those energies' mean size. Its outer atoms shift off their symmetric places, in patterns that lie within 0.02 eV a cell of one another. The film is taken to be this form of the crystal, though it may grow in another, or be amorphous.", "method": "Plane-wave PAW DFT in our DFT code. rev-vdW-DF2 made the structures and vibrations, from starts that learned potentials proposed, and r²SCAN+rVV10, optB88-vdW and RPBE are single points on those structures. optB88-vdW is close kin to rev-vdW-DF2, so their agreement shows little. RPBE has no dispersion, so it binds large fragments too weakly, to the slab and to each other. A star marks what is adsorbed. Energies are electronic, with no zero-point energy unless they say so. PET-MAD ran with D3 dispersion. The slab is W24Si60, with its lowest 48 atoms held, in a cell of 1.24 nm² by 27.5 Å, with a dipole correction. Its k-mesh is 2×2 shifted for structures and 3×3 for energies, which are extrapolated from a Gaussian smearing of 0.2 eV. Each energy had a search for lower electronic states. rev-vdW-DF2's also tested for a magnet, and the other methods have spin only where it found one. In a bond or a structure the slab's atoms are marked (s) and the layer's (l), and z is from the slab's highest atom under the layer alone. Atoms count as bonded within 1.22 times the sum of their covalent radii plus 0.1 Å, and hollows of different stacking aren't told apart. Wavenumbers are with the slab held still, so by the reduced mass the stretch of a bond to one of its atoms is too low, by up to about half where that atom is much the lighter. The layer is held still too, so the stretch of a heavy atom's bond to one of its light atoms can be several times too low. The layer serves as the surface. Its atoms stay near their places in the lowest arrangement found in which all touch the slab, and none of the slab's moves by over about 1.8 Å. Each energy is taken against that layer alone. Whatever the equation names is added to the whole layer. Whether such a layer would form, or last at a process's temperature, isn't tested here.", "the_layer_alone_in_rev-vdW-DF2": {"copies_by_their_bonds": {"Si to 1 Si": 7, "Si to 2 Si and 1 W": 6, "Si to 2 Si": 2, "Si to 1 Si and 1 W": 1, "Si to 3 Si and 1 W": 1, "Si to 3 Si": 1}, "contacts_of_bonding_length_between_copies": {"Si–Si": 27}, "it_rebuilds_the_face": "It moves atoms of the slab by up to about 1.4 Å."}, "known_errors": ["Against 9 binding energies of H, O and small molecules on Ru, Rh and Ir, derived from measurements, the mean absolute error was 0.33 eV (29% of the mean size) in rev-vdW-DF2, 0.49 (43%) in r²SCAN+rVV10, 0.33 (29%) in optB88-vdW and 0.29 (25%) in RPBE. In rev-vdW-DF2, all of them were too strong. RPBE's error is mostly that of NH₃ and two alkanes, which it binds too weakly or not at all. In rev-vdW-DF2, 7 differences between them of over 0.2 eV (0.61 on average) were 25% off, and 100% had the right sign. So rev-vdW-DF2 missed our pass mark (0.2 eV and 25%, with differences under 50% off and 85% right in sign). Trends between faces are barely tested. No measured case had a halogen, a precursor or a large ligand, or was on Mo or a compound.", "In all 26 whole reactions that were checked against tabulated enthalpies (of metal halides, carbonyls and RuO₄), all four methods put the way from the gaseous precursor to the film too far uphill, by a mean 1.6 to 1.9 eV a molecule (47% to 57% of the mean size). Their spread doesn't show this error, and how it's shared among the steps is unknown.", "That check is of clean faces. Among spectators only two values were checked, water's binding among O on Ru and CO's barrier to burning among O on Rh (with 0.44 of a layer, against the measured 0.5), and the mean absolute error was 0.18 eV (20% of the mean size) in rev-vdW-DF2, 0.33 (37%) in r²SCAN+rVV10, 0.18 (21%) in optB88-vdW and 0.27 (30%) in RPBE. These are too few for a pass.", "A lower arrangement may exist. A fragment that is no step's reactant has seldom had such a start.", "Of 161 random states and tops on covered faces, a search twice as long from another seed found one lower by over 0.1 eV for 29 (18%), by 1.12 eV at most, and only a higher one for 25. It found one for 1 of the 2 that had none.", "In 14 random cases with no spin in the narrower cells, VASP's r²SCAN+rVV10 gave the saddles' heights over their two ends within 0.008 eV of this program's on average (1.0% of their mean size), and 0.04 eV at worst."], "search": "The learned potential PET-MAD relaxed 40 starts, and then 16 changes to the lowest. Another learned potential relaxed the lowest again, with more starts. DFT relaxed 5 of the proposed structures.", "reaction": "W(solid) + CH4(g) → W(CH3)* + 0.5 H2(g)", "its_energy_eV": {"covered": {"rev-vdW-DF2": 1.06, "r²SCAN+rVV10": 1.06, "optB88-vdW": 0.96, "RPBE": 1.36, "range": "0.40 eV, 36% of their mean size (0.10 eV without RPBE)", "signs": "agree"}, "clean": {"rev-vdW-DF2": 0.99, "r²SCAN+rVV10": 0.96, "optB88-vdW": 0.95, "RPBE": 1.05}}, "rise_from_the_clean_face_eV": {"rev-vdW-DF2": 0.07, "r²SCAN+rVV10": 0.1, "optB88-vdW": 0.01, "RPBE": 0.31, "range": "0.30 eV, 245% of their mean size (0.09 eV without RPBE)", "signs": "too near zero to tell"}, "in_rev-vdW-DF2": {"bonded": "W to 7 Si and 1 W", "bonded_on_the_clean_face": "W to 5 Si and 2 W", "bonds_to_the_slab_Å": {"W1–Si(l)": [2.44, 2.47, 2.51, 3.12, 3.18], "W1–Si(s)": [2.47, 2.68], "W1–W(s)": [3.36]}, "own_bonds_Å": {"W1–C2": 2.16, "C2–H3": 1.1, "C2–H4": 1.1, "C2–H5": 1.11}, "bader_charge_e": 0.14, "bader_charges_e": {"W1": 0.55, "C2": -0.41, "H3": 0.01, "H4": 0.01, "H5": -0.01}, "work_function_eV": {"the_layer_alone": 4.77, "with_it": 4.76}, "wavenumbers_cm-1": "91 111 121 166 172 182 480 551 636 1162 1357 1373 2893 2956 2993", "structure_Å": "W1 0.00 0.00 1.72; C2 -0.63 0.16 3.78; H3 -0.27 -0.73 4.33; H4 -0.24 1.05 4.29; H5 -1.73 0.17 3.87; W(s) 0.14 -1.04 -1.47; Si(s) -1.53 0.71 -0.09; Si(s) 1.82 0.49 -0.18; Si(l) 0.60 -2.24 0.87; Si(l) 2.46 0.12 2.18; Si(l) 0.03 2.43 1.44; Si(l) -1.55 -2.74 2.14; Si(l) -2.96 -0.92 1.31"}, "doubts": ["Some of these results are doubtful; see the notes after them."], "notes_on_the_results": {"doubts": ["W(CH3)* moves an atom of the slab or the layer by 1.05 Å, so it doesn't simply lie on the face as that was cut."]}, "run_times": ["a search for a fragment's layers with the learned potential PET-MAD (113 atoms): 3,032 s on 16 vCPUs (AMD EPYC).", "anneals by molecular dynamics, and relaxations with a learned potential, and not DFT (102 atoms): 103 s on one shared H100.", "relaxations with a learned potential, and not DFT, 2 runs (102 to 107 atoms): 2 to 27 s each on one shared H100.", "rev-vdW-DF2 relaxation of a slab in our DFT code, 10 runs (102 to 107 atoms): 54 to 761 s each on 16 vCPUs (AMD EPYC, Intel Xeon).", "rev-vdW-DF2 single point on a slab in our DFT code, with a search for lower electronic states, 4 runs (102 to 107 atoms): 28 to 383 s each on 16 vCPUs (AMD EPYC).", "a search for a fragment's poses with the learned potential PET-MAD (107 atoms): 344 s on 16 vCPUs (AMD EPYC).", "r²SCAN+rVV10 single point on a slab in our DFT code, with a search for lower electronic states, 2 runs (102 to 107 atoms): 132 to 154 s each on 16 vCPUs (AMD EPYC).", "optB88-vdW single point on a slab in our DFT code, with a search for lower electronic states, 2 runs (102 to 107 atoms): 45 to 62 s each on 16 vCPUs (AMD EPYC).", "RPBE single point on a slab in our DFT code, with a search for lower electronic states, 2 runs (102 to 107 atoms): 48 to 51 s each on 16 vCPUs (AMD EPYC).", "rev-vdW-DF2 force constants of an adsorbate by finite differences in our DFT code (107 atoms): 574 s on 16 vCPUs (AMD EPYC)."]}